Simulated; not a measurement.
{"formula": "ZrSeS2", "space_group": "P2_1/m", "property": "effective masses", "method": {"name": "r²SCAN+rVV10 without spin–orbit coupling or phonons, as the bare bands' conductivity masses, averaged over each edge's carriers at 300 K", "program": "The DFT code and BoltzTraP2 26.3.1", "known_error": "In our tests against HSE06 with spin–orbit coupling, r²SCAN's mean masses were 8% off for the electrons of 12 semiconductors and 13% off for the holes of nine, which were mostly too light."}, "notes": ["The layers lie in the ab plane.", "A carrier's mass is the harmonic mean over directions.", "The distance to the next band is the least at one k-point, among the states within 0.1 eV of the edge.", "Coordinates of k are in the reciprocal axes of the conventional cell."], "caution": "The crystal's structure or ground state is in some doubt; see the notes after the results.", "structure": {"cell": {"a": 5.345, "b": 3.687, "c": 9.122, "beta": 97.41}, "sites": [["Zr", "2e", 0.2139, 0.25, 0.3357], ["Se", "2e", 0.7367, 0.25, 0.4409], ["S", "2e", 0.0201, 0.25, 0.8316], ["S", "2e", 0.6325, 0.25, 0.8355]], "relaxed_in": "r²SCAN+rVV10", "starting_structure": "a calculated one from the Open Quantum Materials Database"}, "values": {"electron_mass_mₑ": 0.81, "electron_masses_by_direction_mₑ": {"along b": 0.36, "at 6° from a": 1.4, "at 6° from the normal to the ab plane": 4.0}, "electron_mass_within_layers_mₑ": 0.58, "electron_density_of_states_mass_mₑ": 1.2, "effective_density_of_conduction_states_at_300_K_per_cm3": 3.2e+19, "conduction_bottom_at": "zone-boundary point k = (0, 0, 0.5)", "distance_to_the_next_conduction_band_eV": 0.4, "hole_mass_mₑ": 0.51, "hole_masses_by_direction_mₑ": {"along b": 0.19, "at 4° from a": 1.9, "at 4° from the normal to the ab plane": 5.2}, "hole_mass_within_layers_mₑ": 0.35, "hole_density_of_states_mass_mₑ": 1.1, "effective_density_of_valence_states_at_300_K_per_cm3": 2.9e+19, "valence_top_at": "Γ", "distance_to_the_next_valence_band_eV": 0.22}, "ground_state": {"method": "r²SCAN+rVV10", "program": "dft", "energy_above_hull_meV_per_atom": 54, "magnetic_order": "none"}, "notes_on_the_results": {"notes": ["The remaining notes are on the crystal's structure and ground state.", "The crystal lies 54 meV per atom above another structure of this formula, one from our own calculations in space group P2_1/m too but with its atoms arranged differently.", "At its size, the gap in r²SCAN+rVV10 is typically 20 to 40% too narrow, by our tests, and can be under half the real one."]}, "run_times": {"this_property": ["r²SCAN+rVV10 single point with band energies, 5 runs (8 atoms, 140 k-points): from 7 s (bands at 266 k-points) to 10 s (bands at 320 k-points) on 16 vCPUs (AMD EPYC), summing to 43 s.", "BoltzTraP2, band interpolation and Boltzmann transport (8 atoms, 4 bands, 590 irreducible k-points): 4 s on 4 vCPUs (AMD EPYC).", "Together these used 12 vCPU-minutes."]}}